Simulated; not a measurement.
{"formula": "NiCl2", "space_group": "R-3m", "property": "the electronic and static permittivities, Born charges and optical vibrations at Γ", "method": {"name": "the dielectric response, starting from the crystal as relaxed in r²SCAN0", "program": "our DFT code", "run_in": "r²SCAN+rVV10, with HSE06's ε∞", "as_run": ["A magnet's response isn't set up here in r²SCAN0, so the crystal was relaxed again in r²SCAN+rVV10. Its cell is then 7.3% smaller, and its gap on the k-mesh is 2.35 eV."], "in_general": "Perturbation theory gives the electronic permittivity and, except in most magnets, the Born charges. Where it can't take the ground state's functional, another stands in. Harmonic vibrations give the ions' part. Against measurements, r²SCAN's electronic permittivity was typically 5% off (HSE06's 2%), at worst 31% high or 66% low, and the top frequency 3%. Across 120 crystals, r²SCAN's static permittivity was typically 4% off below 20, and 21% above. Our DFT code gives the electrons' response and force constants. A repeat uses VASP. Our own scripts take slopes where runs give only forces or Berry phases, impose symmetry and sum rules, find the modes, and apply Gonze and Lee's formulas.", "caveats": ["Our DFT code calculated the vibrations at Γ and the Born charges in r²SCAN+rVV10, from the forces and the Berry phases with atoms moved, for the relaxed crystal, in its magnetic order. Perturbation theory here doesn't take that functional with spin, so the electronic permittivity is HSE06's, on the same structure. In our tests HSE06's electronic permittivity was 5% below the measured one in MnO, and 7 to 25% below PBEsol+U's in four oxides."]}, "notes": ["Our DFT code calculated the vibrations at Γ and the Born charges in r²SCAN+rVV10, from the forces and the Berry phases with atoms moved, for the relaxed crystal, in its magnetic order. Perturbation theory here doesn't take that functional with spin, so the electronic permittivity is HSE06's, on the same structure. In our tests HSE06's electronic permittivity was 5% below the measured one in MnO, and 7 to 25% below PBEsol+U's in four oxides."], "structure": {"cell": {"a": 3.485, "c": 18.099}, "sites": [["Ni", "3a", 0, 0, 0], ["Cl", "6c", 0, 0, 0.2603]], "relaxed_in": "r²SCAN0", "starting_structure": "a measured one from the Crystallography Open Database"}, "values": {"electronic_permittivity": "3.61 (in HSE06, on the structure from r²SCAN+rVV10)", "static_permittivity": 5.2, "refractive_index": "1.9 (in HSE06, on the structure from r²SCAN+rVV10)", "birefringence": "0.229 (in HSE06, on the structure from r²SCAN+rVV10)", "lowest_optical_vibration_at_Γ_in_cm⁻¹": "176 (in r²SCAN+rVV10)", "highest_vibration_at_Γ_without_the_longitudinal_shift_in_cm⁻¹": "277 (in r²SCAN+rVV10)", "highest_vibration_at_Γ_with_the_longitudinal_shift_in_cm⁻¹": 292}, "notes_on_the_results": {"notes": ["A magnet's response isn't set up here in r²SCAN0, so the crystal was relaxed again in r²SCAN+rVV10. Its cell is then 7.3% smaller, and its gap on the k-mesh is 2.35 eV.", "Electronic permittivity ε∞, with the ions held: 3.89 in the plane of a and b and 3.04 along c, with a mean of 3.61. Well below the gap and above the vibrations, the mean gives a refractive index of 1.900, and the birefringence is 0.229, with the lower index for a field along c.", "Born charges in e, as means over directions: Ni +1.75 (principal values +1.00, +2.13 and +2.13), Cl −0.88 (principal values −1.07, −1.07 and −0.50).", "Static permittivity, with the ions free and the cell held: 6.17 in the plane of a and b and 3.38 along c, with a mean of 5.24. Of the 1.63 that the ions add to the mean, 1.52 comes from the vibration at 228 cm⁻¹ (kinetic energy 55% Ni and 45% Cl). The polar vibrations' mean frequency, weighted by what each adds and taken over inverse squares, is 230 cm⁻¹.", "Optical vibrations at Γ, without the longitudinal shift, in cm⁻¹: 176 (×2), 228* (×2), 272, 277*. Those marked * are infrared-active. The lowest one's kinetic energy is 100% Cl, and the highest one's 55% Ni and 45% Cl. With the field that a long polar wave brings, the highest frequency in any direction is 292 cm⁻¹.", "For comparison, the crystal was relaxed again and calculated wholly in PBEsol, with a U of 6.2 eV on Ni, without dispersion forces. Its volume there is 9.9% larger. That gives a mean electronic permittivity of 3.55 and a static one of 5.12, with the lowest vibration at 167 cm⁻¹."]}, "run_times": {"this_calculation": ["Our DFT code, r²SCAN+rVV10 single point (6 atoms, 100 k-points, spin-polarised): 11 s on 4 vCPUs (AMD EPYC).", "Our DFT code, r²SCAN+rVV10 relaxation (6 atoms, 100 k-points, spin-polarised, 8 steps): 46 s on 4 vCPUs (AMD EPYC).", "Our DFT code, r²SCAN+rVV10 relaxation (6 atoms, 432 k-points, spin-polarised, 2 steps): 12 s on 16 vCPUs (Intel Xeon).", "Our DFT code, r²SCAN+rVV10 single point with band energies, 2 runs (6 atoms, 432 k-points, spin-polarised): 12 s (bands at 61 k-points) and 13 s (bands at 47 k-points) on 16 vCPUs (AMD EPYC).", "Our DFT code, r²SCAN+rVV10 single point with band energies (6 atoms, 432 k-points, bands at 26 k-points, spin-polarised): 13 s on 4 vCPUs (AMD EPYC).", "Our DFT code, r²SCAN+rVV10 finite-difference Γ-point phonons with their ground state (6 atoms, 128 k-points, spin-polarised): 81 s on 16 vCPUs (Intel Xeon).", "Our DFT code, r²SCAN+rVV10 single point with Berry-phase polarisation, 4 runs (6 atoms, 9×9×9 k-mesh, spin-polarised): 22 to 87 s each on 16 vCPUs, summing to 3.8 min.", "Our DFT code, HSE06 single point (6 atoms, 49 k-points, spin-polarised): 27 s on 16 vCPUs (AMD EPYC).", "Our DFT code, HSE06 DFPT permittivity and Born charges with their ground state (6 atoms, 49 k-points, 64-point k-mesh for the field's response in a reduced basis, 4×4×4 k-mesh for the exact exchange in that response, spin-polarised): 49 min on 32 vCPUs (AMD EPYC).", "Our DFT code, PBEsol+U single point (6 atoms, 100 k-points, spin-polarised): 4 s on 4 vCPUs (AMD EPYC).", "Our DFT code, PBEsol+U relaxation, 3 runs (6 atoms, spin-polarised): from 7 s (100 k-points, 2 steps) to 28 s (100 k-points, 11 steps) on 4 vCPUs (AMD EPYC), summing to 50 s.", "Our DFT code, PBEsol+U single point with band energies, 3 runs (6 atoms, 289 k-points, spin-polarised): from 6 s (bands at 11 k-points) to 12 s (bands at 57 k-points) on 4 vCPUs (AMD EPYC), summing to 30 s.", "Our DFT code, PBEsol+U DFPT Γ-point phonons, permittivity and Born charges with their ground state (6 atoms, 128 k-points, 128-point k-mesh for the field's response in a reduced basis, spin-polarised): 73 s on 16 vCPUs (AMD EPYC).", "Together these used 28 vCPU-hours."]}}